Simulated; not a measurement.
{"formula": "PdPt3S4", "space_group": "P4_2/m", "property": "band gap under pressure", "method": {"name": "r²SCAN, from cells of slightly less and more volume with the shape and atoms relaxed, at 0 K", "program": "dft", "known_error": "In our tests of r²SCAN on nine mostly stiff crystals without moments, the gap's dE/d ln V was on average 1.0 eV from the measured one and its dE/dP 7 meV per GPa, though a soft crystal's error per GPa can be many times that."}, "notes": ["The slopes leave out spin–orbit coupling, which can change them.", "The remaining notes are on the crystal's structure and ground state.", "With spin–orbit coupling a gap in r²SCAN is usually too narrow, so it needn't be nearer the real one than the gap without."], "caution": "The crystal's structure or ground state is in some doubt; see the notes after the results.", "values": {"gap_slope_with_pressure_meV_per_GPa": 10.5, "gap_slope_with_log_volume_eV": -1.62, "least_direct_gap_slope_with_log_volume_eV": -1.86, "hydrostatic_bulk_modulus_GPa": 155}, "structure": {"cell": {"a": 6.442, "c": 6.615}, "sites": [["Pd", "2c", 0, 0.5, 0], ["Pt", "2e", 0, 0, 0.25], ["Pt", "4j", 0.4724, 0.2565, 0], ["S", "8k", 0.1958, 0.3055, 0.2279]], "relaxed_in": "r²SCAN", "starting_structure": "a calculated one, made by putting other elements into a structure from the Materials Project or the Crystallography Open Database and relaxing it with the learned potential PET-OMat"}, "ground_state": {"method": "r²SCAN", "program": "dft", "energy_above_hull_meV_per_atom": 23, "band_gap_eV": 0.47, "band_gap_with_spin_orbit_eV": 0.37, "magnetic_order": "none"}, "notes_on_the_results": {"notes": ["With 2% less and more volume (steps of 0.02 in ln V), and the shape and atoms relaxed, the pressure changes by +3.27 and −2.95 GPa, which is a bulk modulus of 155 GPa. Each 1% of volume changes a by 0.35% and c by 0.29%.", "The r²SCAN gap changes by +33 meV when squeezed and by −32 meV when stretched, so dE/d ln V is −1.62 eV and dE/dP is 10.5 meV per GPa.", "The least direct gap changes by +38 meV when squeezed and by −36 meV when stretched, so its dE/d ln V is −1.86 eV and its dE/dP is 11.9 meV per GPa.", "The remaining notes are on the crystal's structure and ground state.", "In r²SCAN, a gap as narrow as this crystal's is often half the real one, or less."]}, "run_times": {"this_property": ["r²SCAN relaxation in a fixed cell, 5 runs (16 atoms, 128 k-points): from 8 s to 14 s (both of those: 1 step) on 16 vCPUs (AMD EPYC), summing to 63 s.", "r²SCAN single point with band energies (16 atoms, 96 k-points, bands at 32 k-points): 19 s on 4 vCPUs (AMD EPYC).", "r²SCAN single point with band energies, 2 runs (16 atoms, 96 k-points, bands at 32 k-points): 9 to 11 s each on 16 vCPUs.", "Together these used 23 vCPU-minutes."]}}